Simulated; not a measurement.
{"formula": "Zr2FeCo6", "space_group": "C2/m", "property": "band gap", "method": {"name": "HSE06, without phonons or spin–orbit coupling", "program": "dft", "known_error": "In our tests HSE06 closed several narrow gaps, of up to 0.3 eV, and an optical one of 0.75 eV. A zero can also be false where the real crystal has a lower symmetry."}, "notes": ["The remaining notes are on the crystal's structure and ground state.", "r²SCAN puts the magnetic metals Cr, Fe and Co too low in energy beside many of their compounds, so one that has been made can seem unstable, most of all where that element is among its competing phases.", "r²SCAN can give a metal moments that are too large, or that the real one lacks, and can choose the wrong order."], "values": {"band_gap_eV": 0.0}, "structure": {"cell": {"a": 4.776, "b": 8.157, "c": 6.335, "beta": 105.35}, "sites": [["Zr", "4i", 0.4048, 0, 0.7328], ["Fe", "2a", 0, 0, 0], ["Co", "4e", 0.25, 0.25, 0], ["Co", "8j", 0.1205, 0.1662, 0.3474]], "relaxed_in": "r²SCAN", "starting_structure": "a calculated one, made by putting other elements into a structure from the Materials Project or the Crystallography Open Database and relaxing it with the learned potential PET-OMat"}, "ground_state": {"method": "r²SCAN", "program": "dft", "energy_above_hull_meV_per_atom": 73, "band_gap_eV": 0.0, "magnetic_order": "ferromagnetic"}, "notes_on_the_results": {"notes": ["Neither spin has a gap at the Fermi level in HSE06."]}, "run_times": {"this_property": ["HSE06 single point with band energies (9 atoms, 135 k-points, bands at 17 k-points, spin-polarised): 66 s on 16 vCPUs (AMD EPYC).", "HSE06 single point (9 atoms, 135 k-points, spin-polarised): 47 s on 16 vCPUs (AMD EPYC).", "Together these used 30 vCPU-minutes."]}}